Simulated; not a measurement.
{"defect": "a vacancy of O", "place": "2.1 Å from the electrode's outer plane at interface 2", "stack": "monoclinic HfO₂(010) between TiN(001) electrodes with 7.5 more O per nm²", "series": ["A vacancy of O (3-fold in the interior), in a stack of monoclinic HfO₂(010) between TiN(001) electrodes with 7.5 more O per nm², by its depth", "A vacancy of O at the interface, for monoclinic HfO₂ between electrodes, by the electrode", "A vacancy of O (4-fold in the interior), in a stack of monoclinic HfO₂(010) between TiN(001) electrodes with 7.5 more O per nm², by its depth"], "model": "The clean cell has 304 atoms and an area of 107 Å², with sides of 10.6 and 10.7 Å. It repeats the electrode and the oxide with no vacuum, so it's a shorted capacitor with two interfaces, whose outer planes of metal are 21.9 Å apart. The electrode is 5 atomic planes of rock-salt TiN(001). It's strained by +2.5% and −3.0% in the plane, to fit the oxide, which has r²SCAN's lattice. The oxide has 8 O atoms beyond its formula for each interface. From interface 1 to 2, its planes of 8 cations have 16, 16, 16, 16, 16, 16, 16 and 16 O atoms before, between and after them. The learned potential PET-MAD annealed its faces from 2200 K, with springs that kept the electrode whole and the layers from mixing. r²SCAN took the lowest of 3 such stacks, tried 14 local disturbances on it (none of the last round lowered it by over 0.06 eV), and relaxed its atoms and period. It is one model, and a real interface has many structures.", "method": "Plane-wave PAW DFT, with waves that fade out about a cutoff of 510 eV and end at 561, a shifted 2×2×1 k-mesh and 0.2 eV of Gaussian smearing, extrapolated to none. The meta-GGA r²SCAN relaxed all the atoms. The screened hybrid HSE06, the meta-GGA LAK and the GGA PBEsol are single points on its structures. Each functional's last run had a search for lower electronic states, and a free spin unless a note says otherwise. A hybrid gives the oxide the widest gap of these, and is the least suited to the metal. The learned potential PET-MAD relaxed 9 starts at this site. r²SCAN relaxed 2 of the resulting forms. Before r²SCAN's lowest form was chosen, another learned potential relaxed 64 distortions of the best so far, which gave no new form to try. The lattice is the clean stack's. Every formation energy includes r²SCAN's step to a 4×4×1 mesh, which is −0.11 eV. The oxide's band edges are its bulk's in the same functional, lined up by the potential at its inner atoms. The cell is neutral, so any charge on the defect comes from the electrodes, whose Fermi level sets it. Every value is for this cell's 9.4 × 10¹³ defects per cm², with no correction to a lone defect. Inside the oxide that density favours smaller charges, lowers a positive defect's levels and raises a negative one's. No value has vibrations or temperature.", "known_errors": "Against 10 measured barriers for electrons, in stacks with stoichiometric interfaces, HSE06 was 1.34 eV off on average (42% of their size), mostly too low. That failed our check, as it did no better between like cases than predicting no change. Against 8 measured barriers for electrons, in stacks with oxidised interfaces, HSE06 was 0.80 eV off on average (25% of their size), mostly too low. That failed our check, as it did no better between like cases than predicting no change. A defect's shift of the barrier had the measured sign in 9 of 9 cases in HSE06, as a median over sites, though 7 of those medians were under 0.1 eV. No formation energy or size of a shift was checked. Where this model's barriers differ from a real gate's, a defect inside the oxide can take another charge there, and its energy differs by about its charge times that. In r²SCAN, doubling the cell's area (at one k-point) lowered the formation energies of charged defects inside the oxide by 0.07 to 0.21 eV in HfO₂ (four cases, averaging 3.5% of their mean size) and by 0.4 to 0.5 eV in SiO₂ (three, 23%). It moved two in amorphous Al₂O₃ by −0.1 and +0.7 eV, the second of which had rebuilt the small cell's glass, and two at an interface by up to 0.06 eV. A harder search, from other random starts, agreed within 0.02 eV in 22 of 23 sampled cases, and lowered one O vacancy in a glass by 1.4 eV (23%). Both used only PET-MAD. Further starts from another learned potential lowered 5 of 50 cases by over 0.1 eV, by a median of 0.4 eV (19%) and up to 4.8, and the method says whether this case had those. No search annealed, so a lower form can still be missed, above all in a glass.", "notes": ["In r²SCAN the bonding also changed over 5 Å from the defect (Hf136–O289, Hf276–O288 and Ti110–O294), which is particular to this model, and the bands' shifts include that dipole."], "conventions": "A formation energy exchanges atoms with O₂ molecules. Edges and peaks count from the Fermi level, and the near atoms' places from the defect, with z rising through the oxide from interface 1 to 2. The barrier runs from the Fermi level to the oxide's conduction edge. The bands' shift fades towards a far electrode because the two are shorted. The barrier's shift follows that of the bands back to the nearer interface, and a positive one raises the electrode's effective work function. A peak is one in the density of Kohn–Sham states on the oxide's atoms near the defect, between −5 and +2.8 eV, and isn't a charge transition level. An orbital of both spins that lay wholly on those atoms would count as two states. The energy of moving this site's O atom elsewhere is the vacancy's formation energy plus that of the O in its new place, in a separate cell with r²SCAN's structure, so the two don't interact. A negative scavenging energy means that the electrode's interior would take it. An O that is added at the interface often takes another's site and pushes that one along it or into the oxide, so its energy depends on this model's structure.", "the_site_in_the_clean_stack_in_r²SCAN": [{"atom": "O285", "bonds_angstrom": ["Ti 1.94", "Hf 2.10", "Hf 2.10"], "bader_charge": -1.27}], "formation_energy_eV": {"HSE06": 2.59, "LAK": 2.87, "r²SCAN": 2.83, "PBEsol": 2.42}, "scavenging_energies_eV": {"on an inner site of the electrode's N, which is pushed towards the interface or into it": {"HSE06": 2.02, "LAK": 2.3, "r²SCAN": 2.13, "PBEsol": 1.58}, "in a vacancy of N that the electrode already has": {"HSE06": -2.15, "LAK": -2.31, "r²SCAN": -2.36, "PBEsol": -2.36}}, "moving_its_O_to_the_nearer_interface_eV": {"HSE06": 0.33, "LAK": 0.62, "r²SCAN": 0.52, "PBEsol": 0.06}, "electron_barrier_of_the_clean_interface_eV": {"HSE06": 2.23, "LAK": 2.04, "r²SCAN": 1.93, "PBEsol": 1.68}, "shift_of_that_barrier_eV": {"HSE06": -0.11, "LAK": -0.11, "r²SCAN": -0.11, "PBEsol": -0.1}, "agreement_of_the_functionals": {"formation_energy": "the same sign in all, with a spread of 0.45 eV, or 17% of its mean size", "shift_of_the_barrier": "the same sign in all, with a spread of 0.01 eV, or 9% of its mean size"}, "relaxed_structure": {"r²SCAN": {"bonds_angstrom": {"Ti17": {"O304": 1.95, "N12": 2.01, "N5": 2.02, "N6": 2.15, "N13": 2.19, "N33": 2.33}, "Hf273": {"O269": 2.04, "O258": 2.1, "O281": 2.11, "O304": 2.13, "O297": 2.15, "O263": 2.27, "O267": 2.38}, "Hf280": {"O303": 1.94, "O272": 2.01, "O301": 2.04, "O267": 2.06, "O264": 2.17, "O284": 2.46}}, "distances_across_the_vacancy_angstrom": {"Ti17–Hf273": {"now": 3.59, "clean": 3.28}, "Hf273–Hf280": {"now": 3.87, "clean": 3.43}, "Ti17–Hf280": {"now": 4.68, "clean": 3.8}}, "new_bonds_between_host_atoms_angstrom": {"Hf136–O289": 2.7, "Hf276–O288": 2.72, "Hf280–O284": 2.46}, "broken_bonds_angstrom": {"Ti15–O300": 2.71, "Ti16–O304": 3.28, "Ti110–O294": 2.69}, "largest_move_of_a_host_atom_angstrom": {"within 5 Å": 0.82, "beyond": 0.42}, "near_atoms_angstrom": {"O304": [1.54, 0.16, 0.15], "O303": [-1.04, -1.64, 0.4], "Hf273": [0.67, 1.61, -1.15], "O267": [-0.92, 0.11, -2.11], "Ti17": [1.19, 0.1, 2.06], "O297": [-0.87, 2.34, 0.17], "N6": [-0.92, 0.43, 2.34], "Hf280": [-2.25, -0.93, -0.94], "Ti18": [-1.17, -1.63, 2.19], "O263": [1.73, 0.06, -2.42], "O301": [-3.15, 0.49, 0.22], "N13": [0.81, -2.02, 2.46], "Ti9": [-0.67, 2.46, 2.17], "Hf279": [3.14, -0.81, -0.95], "O283": [1.5, -3.02, 0.43], "N5": [1.42, 2.09, 2.34], "O281": [1.55, 3.14, 0.0], "O258": [-0.62, 2.63, -2.45], "N12": [3.14, -0.32, 2.34], "O269": [2.11, 2.51, -2.27], "O272": [-2.37, -2.63, -2.0], "O264": [-3.61, -0.06, -2.39], "N33": [1.13, 0.02, 4.39], "O284": [-4.0, -2.26, 0.16]}}}, "electrons": {"HSE06": {"oxide_edges_nearest_the_defect_in_the_clean_stack_eV": {"valence": -3.45, "conduction": 2.23}, "those_edges_as_the_layer_of_defects_shifts_them_eV": {"valence": -3.55, "conduction": 2.13}, "peaks_that_it_adds_in_that_gap": "none found", "bader_electrons_gained_by_the_electrode": 1.03, "bader_charges": {"Ti17": 2.13, "Hf273": 2.78, "Hf280": 2.74}, "their_changes_from_the_clean_stack": {"Ti17": -0.02, "Hf273": -0.02, "Hf280": 0.0}, "spin_on_the_near_atoms_muB": 0.0, "shift_of_the_oxide's_bands_eV_by_distance_from_that_interface": {"5 Å": -0.09, "8 Å": -0.09, "11 Å": -0.06, "14 Å": -0.05, "18 Å": -0.04}}, "LAK": {"oxide_edges_nearest_the_defect_in_the_clean_stack_eV": {"valence": -2.76, "conduction": 2.04}, "those_edges_as_the_layer_of_defects_shifts_them_eV": {"valence": -2.87, "conduction": 1.93}, "peaks_that_it_adds_in_that_gap": "none found", "bader_electrons_gained_by_the_electrode": 1.01, "bader_charges": {"Ti17": 2.13, "Hf273": 2.78, "Hf280": 2.75}, "their_changes_from_the_clean_stack": {"Ti17": -0.01, "Hf273": -0.02, "Hf280": 0.0}, "spin_on_the_near_atoms_muB": 0.0, "shift_of_the_oxide's_bands_eV_by_distance_from_that_interface": {"5 Å": -0.1, "8 Å": -0.09, "11 Å": -0.06, "14 Å": -0.05, "18 Å": -0.04}}, "r²SCAN": {"oxide_edges_nearest_the_defect_in_the_clean_stack_eV": {"valence": -2.65, "conduction": 1.93}, "those_edges_as_the_layer_of_defects_shifts_them_eV": {"valence": -2.75, "conduction": 1.83}, "peaks_that_it_adds_in_that_gap": "none found", "bader_electrons_gained_by_the_electrode": 0.98, "bader_charges": {"Ti17": 2.06, "Hf273": 2.73, "Hf280": 2.7}, "their_changes_from_the_clean_stack": {"Ti17": -0.02, "Hf273": -0.02, "Hf280": 0.0}, "spin_on_the_near_atoms_muB": 0.0, "shift_of_the_oxide's_bands_eV_by_distance_from_that_interface": {"5 Å": -0.1, "8 Å": -0.08, "11 Å": -0.06, "14 Å": -0.05, "18 Å": -0.04}}, "PBEsol": {"oxide_edges_nearest_the_defect_in_the_clean_stack_eV": {"valence": -2.3, "conduction": 1.68}, "those_edges_as_the_layer_of_defects_shifts_them_eV": {"valence": -2.4, "conduction": 1.58}, "peaks_that_it_adds_in_that_gap": "none found", "bader_electrons_gained_by_the_electrode": 0.94, "bader_charges": {"Ti17": 1.95, "Hf273": 2.62, "Hf280": 2.59}, "their_changes_from_the_clean_stack": {"Ti17": -0.02, "Hf273": -0.02, "Hf280": 0.0}, "spin_on_the_near_atoms_muB": 0.0, "shift_of_the_oxide's_bands_eV_by_distance_from_that_interface": {"5 Å": -0.09, "8 Å": -0.08, "11 Å": -0.06, "14 Å": -0.05, "18 Å": -0.03}}}, "run_times": ["search of the defect's forms with the learned potential PET-MAD, 5 runs (303 to 305 atoms): 111 to 562 s each on 16 vCPUs (AMD EPYC, Intel Xeon).", "relaxation with r²SCAN, 23 runs (303 to 305 atoms): 142 to 1,295 s each on 16 vCPUs (AMD EPYC, Intel Xeon).", "single point with r²SCAN, 12 runs (303 to 305 atoms): 286 to 1,494 s each on 32 vCPUs (AMD EPYC).", "relaxations with a learned potential, and not DFT, 5 runs (303 to 305 atoms): 11 to 22 s each on one shared H100.", "single point with HSE06, 5 runs (303 to 305 atoms): 545 to 1,421 s each on one H200.", "single point with HSE06 (303 atoms): 631 s on one H100.", "single point with LAK, 6 runs (303 to 305 atoms): 719 to 1,458 s each on 32 vCPUs (AMD EPYC).", "single point with PBEsol, 6 runs (303 to 305 atoms): 434 to 778 s each on 32 vCPUs (AMD EPYC, Intel Xeon).", "survey of an interstitial's places with the learned potential PET-MAD, 2 runs (305 atoms): 151 to 242 s each on 16 vCPUs (Intel Xeon)."]}